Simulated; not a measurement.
{"formula": "SiO2", "space_group": "C2/c", "property": "point defect", "of": {"defect": "S on O's site", "site": ["O", "8f", 0.1059, 0.1607, 0.9315]}, "method": {"name": "r²SCAN supercell at one k-point, searched from several starting structures in PBEsol, relaxed in VASP, given its energies by single points in our DFT code, corrected for its size, and set against HSE06's band edges", "program": "VASP 6.6.1 for the supercells' structures, with our DFT code for their energies, our DFT code for the band edges and the permittivity, our DFT code for the search for higher spins, and pydefect 0.10.1 for the correction", "known_error": "This sort of defect wasn't checked systematically, but donors' levels deeper than 0.1 eV were 0.4 eV from measured ones on average, and anion vacancies' 0.6 eV; formation energies were 0.5 eV off for Schottky and Frenkel pairs, nearly all in halides, and a like calculation of neutral oxygen vacancies was 0.8 eV off. All those tests but the oxygen vacancies' had VASP's energies for the supercells, and not our DFT code's. For those energies the cells weren't relaxed again in our DFT code, which would usually change the energies only slightly. A capture's relaxation and emission peak are more sensitive to that."}, "notes": ["An electron that might trap itself beside it wasn't sought. Only the nearest neighbours are listed, so longer bonds may be left out. HSE06 often makes so wide a gap too narrow, by a few tenths of an eV or, in the widest, by over 2 eV, so levels may lie further from one edge or both than is given, and one just inside the true gap may be missed. The edges' error also passes into the formation energies of charged states, and of those with a shallow or localised carrier.", "The remaining notes are on the crystal's structure and ground state.", "The gap in r²SCAN is typically 20 to 30% too narrow, by our tests."], "caution": "Some of these results are doubtful; see the notes after them.", "values": {"host_band_gap_eV": 7.77, "stable_charges": [1, 0], "further_charges_may_be_stable": true, "transition_levels": [{"charges": "+1/0", "above_valence_band_eV": 1.73, "below_conduction_band_eV": 6.05}], "formation_energy_with_fermi_level_at_valence_band_top_eV": {"+1": -0.87, "0": 0.86}, "formation_energy_with_fermi_level_in_mid_gap_eV": 0.86, "growth_for_these_energies": {"favours_the_defect": "most", "chemical_potentials_from_elements_at_0_K_eV": {"S": 0.0, "O": -3.39}, "in_equilibrium_with": ["solid SiS₂ from the Materials Project"]}, "unpaired_electrons": {"+1": 1, "0": 0}, "capture_of_a_carrier": {"charge_before": 1, "captures": "electron", "zero_phonon_line_eV": 6.05, "relaxation_energy_eV": 1.11, "mean_phonon_energy_meV": 84, "huang_rhys_factor": null, "classical_barrier_to_nonradiative_capture_eV": null, "emission_peak_if_radiative_eV": 4.94, "emission_width_at_300_K_eV": 0.75}}, "structure": {"cell": {"a": 13.786, "b": 4.867, "c": 8.708, "beta": 128.84}, "sites": [["Si", "4e", 0, 0.0317, 0.25], ["Si", "8f", 0.1666, 0.2518, 0.1533], ["O", "8f", 0.0638, 0.2249, 0.1853], ["O", "8f", 0.1059, 0.1607, 0.9315], ["O", "8f", 0.2121, 0.4331, 0.6867]], "relaxed_in": "r²SCAN", "starting_structure": "a measured one from the Crystallography Open Database"}, "ground_state": {"method": "r²SCAN", "program": "our DFT code", "energy_above_hull_meV_per_atom": 0, "magnetic_order": "none"}, "notes_on_the_results": {"notes": ["Charges from +2 to −2 were calculated, in a supercell of 72 atoms whose images lie 9.7 Å apart. There, at one mean-value k-point, away from Γ, VASP relaxed 20 defect structures with PBEsol, and then, with r²SCAN, the best at each charge that the defect held. A relaxation stops, often at its first step in the second functional, once it is predicted to gain under 4 meV more in the first or 8 meV in the second, and that gain is counted. One that runs out of steps may have up to 50 meV left. The size correction (after Kumagai and Oba) uses a static permittivity of 4.2 to 4.6 by axis. Of three sites it is on the one that is lowest at a charge of 0, by 0.05 and 0.08 eV in PBEsol. Its other charges were started only there, and on another site its levels may differ.", "Aligned by the mean electrostatic potential, HSE06's valence-band top lies 0.88 eV below r²SCAN's, and its conduction-band bottom 0.30 eV above r²SCAN's, whose gap is 6.60 eV with the supercell's settings. Unless it is said below, a deep level stays put while those edges move, so its depth changes by that edge's shift.", "The formation energies and levels are from single points in our DFT code with r²SCAN, at the same k-point, on the structures that VASP relaxed: the perfect cell's and the defect's at charges of +2, +1, 0, −1 and −2. The elements' energies are our DFT code's too, as the chemical potentials are. The structures, the spins, the orbitals that decide which states count and the relaxation that follows a capture are VASP's. So are r²SCAN's own gap and band edges above, and the energy by which the perfect crystal traps a carrier, which therefore compares only roughly with the energies here.", "At a charge of 0, it has 2 Si at 2.06 to 2.09 Å, where O had 2 Si at 1.61 Å, and lies 0.6 Å off the site. At a charge of +1, with one unpaired electron and 74% of the atoms' spin on one S, it has 2 Si at 2.19 Å, where O had 2 Si at 1.61 Å, and lies 0.6 Å off the site. At a charge of −2, it has 2 Si at 2.04 to 2.20 Å, where O had 2 Si at 1.61 Å, and lies 0.6 Å off the site, and one O atom has moved 1.3 Å off its site.", "Where a closed shell's last filled and first empty orbitals lay close in energy and were at least partly localised, our DFT code relaxed it in r²SCAN both without spin and as a triplet. For the charge of +2, where they lay 0.12 eV apart, the triplet puts a hole into the valence band, and so isn't counted as a state of the defect; its total energy is 0.24 eV lower than the closed shell's. With the true, wider gap the defect might hold such a triplet, so the spin at +2 is unsure in r²SCAN. No state with opposed spins and no net moment was sought.", "For the charge of +2 the higher spin is passed over only for how its spread carriers are counted. With the true, wider gap the defect might hold them otherwise than in r²SCAN, and that spin might then be the lower. So the energy at a charge of +2 turns on that, and isn't settled.", "At a charge of +1 the defect can capture an electron from the conduction-band bottom, which frees 6.05 eV. The atoms then move, by 2.0 amu^½ Å in mass-weighted distance, and give 1.11 eV to phonons, so the emission peaks at 4.94 eV. Of that relaxation, 0.38 eV is the correction for the cell's size, mostly for the ions' polarisation beyond it. The motion and its forces are only those within the cell. By the forces that set off that motion, the phonons' mean energy is 84 meV. That makes the band 0.72 eV wide at half its height in the cold, and 0.75 eV at 300 K. The classical barrier to capture and the Huang–Rhys factor are too sensitive to the small forces that were left on the initial structure to be given. Any error in HSE06's gap passes into these energies. Stiff modes rule the phonons' mean energy, so a Huang–Rhys factor made from it would be a lower bound. The electron is taken from its band's edge, though by this method it first traps itself in this crystal, by perhaps 0.16 eV, which would lower the zero-phonon line by as much. In our tests in GaN, this method's emission peaks were 0.15 to 0.9 eV too low.", "This method gives each carrier all of its band edge's move from r²SCAN to HSE06, or none of it, though a carrier may really take a part. Carriers that several atoms near the defect share are given none, which may leave the calculated state too low at a charge of +2. So the energy at a charge of +2 turns on that, and isn't settled.", "At a charge of −2, but for the move of the conduction-band bottom to HSE06's, electrons are bound hardly more deeply than in the perfect crystal, if at all, and may lie on the host. So that charge isn't counted. Whether a charge more negative than 0 is stable isn't known, since that turns on an energy that this method can't give.", "These numbers aren't settled, and are only for information. With the Fermi level at the valence-band top, the formation energy came out at −0.52 eV at a charge of +2, 9.22 eV at −1 and 16.26 eV at −2. Counted from the valence-band top, the runs put the level (0/−2) at 7.70 eV.", "O₂ is taken as no richer than at 1000 K and 1 bar, and all else is at 0 K. With the Fermi level less than 0.87 eV above the valence-band top its energy is below zero, so it would form until it had pushed the Fermi level back. The supercell's shape and volume were held, and the strain around this S reaches its images, so the formation energies may be too high or too low.", "Another form of this crystal is 2 meV per atom lower, so this one may be unstable to a distortion that this supercell can't hold."]}, "run_times": {"this_property": ["Our DFT code, r²SCAN single point, 7 runs: from 8 s (18 atoms, 45 k-points) to 75 s (72 atoms, 1 k-point, spin-polarised, charged cell) on 4 vCPUs, summing to 4.1 min.", "Our DFT code, HSE06 single point with band energies (18 atoms, 30 k-points, bands at 1 k-point): 49 s on 16 vCPUs (AMD EPYC).", "Our DFT code, r²SCAN single point with band energies (18 atoms, 108 k-points, bands at 4 k-points): 11 s on 4 vCPUs (AMD EPYC).", "Our DFT code, r²SCAN DFPT Γ-point phonons, permittivity and Born charges with their ground state (18 atoms, 45 k-points, further k-points of its own for the field's response): 22 s on 16 vCPUs (AMD EPYC).", "pydefect, finite-size charge corrections, 20 runs: 2 to 4 s each on 4 vCPUs, summing to 49 s.", "Our DFT code, r²SCAN relaxation of a supercell's atoms, to compare its spins, 2 runs (72 atoms, 1 k-point): 24 s (2 steps) and 4.0 min (spin-polarised, 4 steps) on 4 vCPUs (Intel Xeon).", "Its runs, timed or not, include those on the perfect crystal, and any on an element, but not those behind its hull of competing phases."]}}